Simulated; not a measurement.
{"material": "Cd(0001) on Ti-ended Ti₅Si₃(0001) (Mn₅Si₃ structure)", "family": "metal films on silicides and a germanide", "design": {"metal": "Cd(0001)", "substrate": "Ti5Si3(0001):Ti"}, "interface": "Cd(0001) on Ti-ended Ti₅Si₃(0001) (Mn₅Si₃ structure)", "metal_structure": "hcp", "model": "A clean film on a clean face, at 0 K. It is strained to a common cell with at least six of its atoms to a layer, and never to a smaller one or a multiple of that, even where the two lattices match, so it usually meets the face at many different sites. The work of adhesion is the work to part them, or twice the metal's surface energy if that is less. The contact angle follows from it by the Young–Dupré equation.", "method": "r²SCAN+rVV10 with PAW at 450 eV, in the DFT code. The learned potential PET-MAD searched for the face's reconstruction and the film's placing, and DFT relaxed the lowest that it found, with the ceramic's lower half held and the film's outer layers rigid. There is no dipole correction. Each material's crystal and surface energy, and an insulator's band edges, were calculated once beforehand, and aren't among this design's timed runs.", "check_against_measurements": {"summary": "No measurement of wetting was found for these crystals, so the values are unchecked. On insulating oxides and halides, the same method's changes were 0.73 J/m² off, against 0.84 for predicting none.", "properties": {}}, "warnings": ["This face's ending names its highest atoms, or an ionic crystal's highest cation, which needn't make up its whole outer plane."], "caution": "Some of these results are doubtful; see the notes after them.", "work_of_adhesion_J_per_m2": 0.92, "work_to_part_J_per_m2": 2.45, "work_to_part_before_sides_relax_J_per_m2": 2.93, "work_to_part_by_PET_MAD_J_per_m2": 2.12, "given_back_as_sides_relax_J_per_m2": {"film": 0.36, "ceramic": 0.12}, "contact_angle_degrees": 0, "metal_surface_energy_J_per_m2": 0.46, "ceramic_surface_energy_mean_of_both_faces_J_per_m2": 2.35, "first_layer_above_highest_ceramic_atom_angstrom": 1.81, "first_layer_to_nearest_ceramic_atom": {"Cd–Ti": {"least_angstrom": 2.92, "mean_angstrom": 3.0, "film_atoms": 7, "film_atoms_near_the_least": 7, "near_means_within_angstrom": 0.35}, "Cd–Si": {"least_angstrom": 2.71, "mean_angstrom": 3.51, "film_atoms": 7, "film_atoms_near_the_least": 3, "near_means_within_angstrom": 0.35}}, "in_the_top_angstrom_of_a_cell_of_the_bare_face": "2 Ti", "area_angstrom2": 47.8, "film_principal_strains": [-0.0539, -0.0539], "angle_as_laid_between_film_shortest_in_plane_bond_and_face_shortest_repeat_degrees": 19.1, "k_mesh": [4, 4, 1], "crystals": ["Ti₅Si₃ is indexed in P63/mcm, with a = 7.432 Å, c = 5.100 Å, as DFT relaxed it. It started from the Crystallography Open Database's entry 1541130, which PET-MAD relaxed first."], "structure_relaxed_by_PET_MAD": {"cell_angstrom": [[-3.716, 6.436, 0.0], [-7.432, 0.0, 0.0], [0.0, 0.0, 31.057]], "elements": ["Ti", "Ti", "Ti", "Si", "Si", "Si", "Ti", "Ti", "Ti", "Ti", "Ti", "Si", "Si", "Si", "Ti", "Ti", "Ti", "Ti", "Ti", "Si", "Si", "Si", "Ti", "Ti", "Ti", "Ti", "Ti", "Si", "Si", "Si", "Ti", "Ti", "Cd", "Cd", "Cd", "Cd", "Cd", "Cd", "Cd", "Cd", "Cd", "Cd", "Cd", "Cd", "Cd", "Cd", "Cd", "Cd", "Cd", "Cd", "Cd", "Cd", "Cd", "Cd", "Cd", "Cd", "Cd", "Cd", "Cd", "Cd"], "positions_angstrom": [[-5.559, 0.001, 5.673], [-4.653, 4.814, 5.672], [-8.368, 1.624, 5.672], [-2.872, 0.001, 5.5], [-5.994, 2.489, 5.5], [-9.71, 3.949, 5.503], [-3.716, 2.146, 6.614], [-7.43, 4.292, 6.614], [-1.835, 0.001, 8.087], [-6.514, 1.591, 8.088], [-10.229, 4.846, 8.089], [-4.486, 0.0, 8.052], [-5.188, 3.886, 8.053], [-8.904, 2.551, 8.052], [-7.432, 4.291, 9.327], [-3.716, 2.145, 9.327], [-5.575, -0.005, 10.615], [-4.641, 4.83, 10.628], [-0.93, 1.606, 10.616], [-2.926, -0.003, 10.636], [-5.97, 2.533, 10.614], [-2.255, 3.898, 10.632], [-3.723, 2.138, 11.952], [-7.439, 4.285, 11.952], [-1.844, -0.004, 13.122], [-6.526, 1.575, 13.049], [-2.8, 4.833, 13.102], [-8.191, 6.428, 13.179], [-5.207, 3.858, 13.166], [-1.491, 2.561, 13.17], [-7.4, 4.266, 14.587], [-3.76, 2.154, 14.584], [-6.907, 3.747, 17.448], [-9.487, 6.545, 15.62], [-12.034, 4.874, 15.674], [-11.879, 7.984, 15.638], [-14.172, 6.451, 16.544], [-13.35, 10.296, 16.641], [-8.305, 8.641, 17.424], [-13.06, 5.448, 19.83], [-7.9, 7.095, 19.985], [-10.49, 6.135, 18.461], [-10.174, 8.731, 20.011], [-12.763, 8.102, 18.719], [-8.438, 4.357, 19.941], [-14.8, 9.951, 19.989], [-6.982, 3.896, 22.771], [-9.105, 5.735, 22.771], [-11.759, 4.816, 22.771], [-11.228, 7.574, 22.771], [-13.883, 6.655, 22.771], [-13.352, 9.413, 22.771], [-8.574, 8.494, 22.771], [-13.352, 5.122, 25.557], [-8.044, 6.961, 25.557], [-10.698, 6.042, 25.557], [-10.167, 8.8, 25.557], [-12.821, 7.881, 25.557], [-8.574, 4.203, 25.557], [-14.944, 9.72, 25.557]]}, "structure_relaxed_by_DFT": {"cell_angstrom": [[-3.716, 6.436, 0.0], [-7.432, 0.0, 0.0], [0.0, 0.0, 31.057]], "elements": ["Ti", "Ti", "Ti", "Si", "Si", "Si", "Ti", "Ti", "Ti", "Ti", "Ti", "Si", "Si", "Si", "Ti", "Ti", "Ti", "Ti", "Ti", "Si", "Si", "Si", "Ti", "Ti", "Ti", "Ti", "Ti", "Si", "Si", "Si", "Ti", "Ti", "Cd", "Cd", "Cd", "Cd", "Cd", "Cd", "Cd", "Cd", "Cd", "Cd", "Cd", "Cd", "Cd", "Cd", "Cd", "Cd", "Cd", "Cd", "Cd", "Cd", "Cd", "Cd", "Cd", "Cd", "Cd", "Cd", "Cd", "Cd"], "positions_angstrom": [[-5.559, 0.001, 5.673], [-4.653, 4.814, 5.672], [-8.368, 1.624, 5.672], [-2.872, 0.001, 5.5], [-5.994, 2.489, 5.5], [-9.71, 3.949, 5.503], [-3.716, 2.146, 6.614], [-7.43, 4.292, 6.614], [-1.835, 0.001, 8.087], [-6.514, 1.591, 8.088], [-10.229, 4.846, 8.089], [-4.486, 0.0, 8.052], [-5.188, 3.886, 8.053], [-8.904, 2.551, 8.052], [-7.432, 4.291, 9.327], [-3.716, 2.145, 9.327], [-5.579, -0.003, 10.608], [-4.637, 4.834, 10.619], [-0.924, 1.601, 10.607], [-2.931, -0.003, 10.62], [-5.962, 2.541, 10.6], [-2.248, 3.892, 10.614], [-3.718, 2.139, 11.934], [-7.43, 4.286, 11.935], [-1.851, -0.007, 13.072], [-6.514, 1.586, 12.998], [-2.784, 4.824, 13.045], [-8.194, 6.428, 13.17], [-5.196, 3.856, 13.166], [-1.48, 2.554, 13.173], [-7.408, 4.28, 14.549], [-3.733, 2.15, 14.549], [-6.884, 3.778, 17.387], [-9.47, 6.518, 15.568], [-11.992, 4.888, 15.59], [-11.831, 7.978, 15.573], [-14.128, 6.47, 16.417], [-13.34, 10.273, 16.598], [-8.288, 8.617, 17.381], [-13.116, 5.403, 19.804], [-7.95, 7.056, 19.946], [-10.522, 6.118, 18.478], [-10.199, 8.733, 19.898], [-12.787, 8.053, 18.682], [-8.499, 4.324, 19.861], [-14.845, 9.904, 19.946], [-6.977, 3.918, 22.656], [-9.1, 5.757, 22.656], [-11.754, 4.837, 22.656], [-11.224, 7.596, 22.656], [-13.878, 6.676, 22.656], [-13.347, 9.434, 22.656], [-8.57, 8.515, 22.656], [-13.347, 5.144, 25.441], [-8.039, 6.983, 25.441], [-10.693, 6.063, 25.441], [-10.162, 8.822, 25.441], [-12.816, 7.902, 25.441], [-8.57, 4.224, 25.441], [-14.94, 9.741, 25.441]]}, "work_of_adhesion_is_capped": "The calculated work to part is larger than the metal's own work of cohesion, so the work of adhesion is the latter. The work to part is the interface's, and a margin of under about 0.1 J/m² doesn't settle which would break first.", "notes_on_the_results": {"known_limit": "The work to part is the strained film's, while the metal's surface energy is the unstrained one. The contact angle, the cap on the work of adhesion and any interface energy therefore mix the two, and may be biased where the strain changes the film's area by over 5%, as it does in this cell. The size of that bias wasn't calculated. ", "warnings": ["In every placing that PET-MAD tried, some atom left its layer, so this interface is not abrupt."]}, "run_times": ["search of a film's placings with PET-MAD (60 atoms): 63 s on 16 vCPUs (AMD EPYC).", "r²SCAN+rVV10 relaxation of a slab, 5 runs (28 to 60 atoms): 99 to 853 s each on 16 vCPUs (AMD EPYC, Intel Xeon)."]}